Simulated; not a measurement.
{"reaction": "Ru(guan)3 → Ru(guan)2 + guan", "what": "Loss of guan from tris(N,N'-diisopropyl-2-dimethylamidoguanidinato)ruthenium as a radical, in the gas", "ligands": {"guan": "N,N'-diisopropyl-2-dimethylamidoguanidinato"}, "about": "Each species is calculated as one uncharged molecule in vacuum, in its lowest form found, whatever its form in a real solid, liquid or vapour. Molecules are chosen to fill series, and some have never been made.", "series": ["Loss of guan from M(guan)3 as a radical, in the gas", "Loss of X from RuX3 as a radical, in the gas"], "method": {"program": "The DFT code, in Gaussian basis sets, with all electrons and scalar relativity (X2C).", "structures": "Shapes, conformers and spins were searched with the learned potential OrbMol-v2. The lowest few of each spin were then relaxed in PBE0-D3(BJ), which also gave the harmonic vibrations. That used x2c-TZVPPall on C and H, and the energies' basis on other atoms.", "energies": "Single points on those structures, each with a search for lower electronic states, in x2c-TZVPPall (quadruple zeta from K on) with added diffuse functions, and with no counterpoise correction. Open shells are unrestricted, and so is a singlet where that lowers it. Each species has the spin that is lowest in ωB97M-V, which is the main method. ωB97M(2) is a double hybrid. Its second-order term can fail badly for a partly filled d shell, above all in the first row.", "thermal_terms": "An ideal gas at 1 bar, of rigid rotors with PBE0-D3(BJ)'s unscaled harmonic vibrations. The entropy of modes under about 100 cm⁻¹ is damped by Grimme's formula. Only one conformer counts, so entropies and free energies of floppy molecules are rough. All the methods share these terms, and the spin–orbit shift.", "charges_and_bond_orders": "Intrinsic charges and spin populations come from the DFT code's own form of intrinsic atomic orbitals, and bond orders are Wiberg–Mayer indices in similar orbitals.", "spin_orbit_coupling": "Its shift is that of self-consistent two-component PBE0, in a triple-zeta basis with spin–orbit core potentials on heavy atoms. A light degenerate radical has its first-order lowering instead, and a free F, Cl or Br atom has its hydride's shift plus that lowering (an atom's from the DFT code's built-in PBE atom)."}, "check_against_measurements": "This reaction counts as unchecked, as the check had too few cases like it. On 30 measured transition metals' bond enthalpies (nearly all to F, Cl or methyl, and none of them to Zr or Hf), ωB97M-V is off by a mean of 18 kJ/mol (4.8%), and passes the marks that were set beforehand.", "check_of_the_search": "Of 139 random reactions that were searched again, with 2.5 times the effort and other random starts, 0 of 263 species and 2 of 32 saddles came out over 4 kJ/mol lower. The largest fall in a barrier was 41 kJ/mol (13%). The reaction enthalpies moved by a mean of 0.1 kJ/mol (0.04%). That leaves out 1 whose repeat hadn't ended.", "products_less_reactants": {"enthalpy_at_298_K_kJ_per_mol": {"ωB97M-V": 269.0, "PBE0-D3(BJ)": 243.8, "r²SCAN-D4": 248.2, "ωB97M(2)": 285.2}, "agreement": "The 4 values agree on its sign. They span 41 kJ/mol, or 15% of ωB97M-V's.", "its_parts_kJ_per_mol": {"ωB97M-V electronic energy": 280.1, "spin–orbit shift": 0.2, "PBE0-D3(BJ) zero-point energy": -13.7, "heating to 298 K": 2.4}, "PBE0-D3(BJ)_entropy_at_298_K_J_per_mol_K": 259, "ωB97M-V_Gibbs_energy_at_1_bar_kJ_per_mol": {"298 K": 192, "500 K": 140, "700 K": 89}, "D3(BJ)_dispersion's_part_of_PBE0's_value_kJ_per_mol": 87.5}, "the_broken_bond_in_PBE0-D3(BJ)": {"ligand": "guan", "binds": "by 2 of its 2 possible donor atoms", "distances_Å": {"Ru–N": [2.113, 2.113]}, "sum_of_those_bonds'_orders": 0.92, "ligand's_intrinsic_charge_e": -0.36, "ligand's_Bader_charge_e": -0.47, "electronic_energy_to_part_the_unrelaxed_fragments_kJ_per_mol": 466, "their_relaxation_afterwards_kJ_per_mol": {"the rest": -156, "the ligand": -56}}, "ceilings_on_the_rate": {"method": "A rough ceiling, as no path was searched: the equilibrium constant, times the rate at which the two products would rejoin if every collision of hard spheres 5 Å across did so, and at most kT/h. A barrier to rejoining, a change of spin or the need to line up makes the real rate lower, perhaps by powers of ten. It's the forward rate alone, in the high-pressure limit, so a small molecule at a reactor's pressure can be far slower, and a surface far faster. The rates aren't checked against measurements, and an error of 10 kJ/mol changes one 8-fold at 300 °C. The methods share their entropies, whose error can be tenfold too, and isn't in the spread.", "200 °C": {"log10_of_the_rate_per_s": {"ωB97M-V": -6.7, "PBE0-D3(BJ)": -3.9, "r²SCAN-D4": -4.4, "ωB97M(2)": -8.4}, "spread_across_methods_in_powers_of_ten": 4.6, "in_ωB97M-V": {"set_by": "the products' parting", "ΔH_kJ_per_mol": 267, "log10_of_the_prefactor_of_exp(−ΔH/RT)_per_s": 22.9}}, "300 °C": {"log10_of_the_rate_per_s": {"ωB97M-V": -1.5, "PBE0-D3(BJ)": 0.7, "r²SCAN-D4": 0.3, "ωB97M(2)": -3.0}, "spread_across_methods_in_powers_of_ten": 3.8, "in_ωB97M-V": {"set_by": "the products' parting", "ΔH_kJ_per_mol": 266, "log10_of_the_prefactor_of_exp(−ΔH/RT)_per_s": 22.7}}, "400 °C": {"log10_of_the_rate_per_s": {"ωB97M-V": 2.0, "PBE0-D3(BJ)": 4.0, "r²SCAN-D4": 3.6, "ωB97M(2)": 0.8}, "spread_across_methods_in_powers_of_ten": 3.2, "in_ωB97M-V": {"set_by": "the products' parting", "ΔH_kJ_per_mol": 265, "log10_of_the_prefactor_of_exp(−ΔH/RT)_per_s": 22.6}}}, "species": [{"species": "Ru(guan)3", "name": "tris(N,N'-diisopropyl-2-dimethylamidoguanidinato)ruthenium", "formula": "C27H60N9Ru", "spin": "doublet", "⟨S²⟩_in_ωB97M-V": 0.753, "spins_tried": ["doublet", "quartet", "sextet"], "starts_relaxed": {"by the learned potential": 118, "by DFT, until clearly higher": 5}, "in_PBE0-D3(BJ)": {"bonds_to_the_centre": [{"ligand": "guan", "count": 2, "binds": "by 2 of its 2 possible donor atoms", "distances_Å": {"Ru–N": [2.072, 2.108]}, "sum_of_those_bonds'_orders": 0.96, "ligand's_intrinsic_charge_e": -0.33}, {"ligand": "guan", "count": 1, "binds": "by 2 of its 2 possible donor atoms", "distances_Å": {"Ru–N": [2.113, 2.113]}, "sum_of_those_bonds'_orders": 0.92, "ligand's_intrinsic_charge_e": -0.36}], "angles_degrees": {"N–Ru–N": [62, 88, 90, 104, 105, 106, 162, 164]}, "centre's_charge_e": {"intrinsic": 1.02, "Bader": 1.39}, "centre's_intrinsic_spin_population": 0.89, "dipole_moment_D": 0.14, "highest_filled_level_eV": -4.57, "orbital_gap_eV": 3.25, "zero_point_energy_kJ_per_mol": 2290.1, "entropy_at_298_K_J_per_mol_K": 1073, "strongest_harmonic_infrared_bands_[cm⁻¹,km/mol]": [[1539, 360], [1566, 806], [1576, 681], [2978, 347], [3047, 360]], "atoms_Å": "Ru 0.000 0.000 0.000; C -1.306 1.203 3.902; C -1.622 0.064 2.937; C -2.876 0.375 2.144; N -0.537 -0.216 2.027; C 0.655 -0.678 2.368; N 1.090 -1.067 3.635; C 2.154 -0.332 4.268; C 0.249 -1.814 4.527; N 1.434 -0.743 1.298; C 2.734 -1.360 1.262; C 2.703 -2.609 0.392; C 3.793 -0.387 0.767; H -0.398 1.005 4.472; H -1.163 2.137 3.357; H -2.128 1.344 4.609; H -1.842 -0.826 3.541; H -2.716 1.245 1.507; H -3.137 -0.462 1.497; H -3.713 0.578 2.815; H 2.721 0.223 3.524; H 2.837 -1.013 4.788; H 1.774 0.390 5.007; H 0.875 -2.482 5.128; H -0.444 -2.433 3.960; H -0.327 -1.186 5.222; H 2.996 -1.677 2.277; H 2.041 -3.360 0.825; H 3.699 -3.045 0.291; H 2.329 -2.361 -0.603; H 3.865 0.483 1.420; H 3.537 -0.037 -0.233; H 4.774 -0.867 0.725; C 0.609 -1.330 -3.296; C 1.481 -0.124 -3.009; C 2.956 -0.509 -3.063; N 1.098 0.452 -1.741; C 1.538 1.600 -1.253; N 2.378 2.526 -1.872; C 3.675 2.786 -1.304; C 2.240 2.862 -3.261; N 1.047 1.787 -0.036; C 1.171 3.004 0.724; C -0.190 3.666 0.885; C 1.806 2.744 2.081; H 0.874 -1.773 -4.259; H -0.443 -1.046 -3.317; H 0.730 -2.081 -2.516; H 1.301 0.598 -3.816; H 3.217 -0.885 -4.056; H 3.601 0.343 -2.844; H 3.175 -1.290 -2.334; H 3.696 2.478 -0.261; H 3.911 3.854 -1.355; H 4.473 2.241 -1.831; H 2.520 3.911 -3.401; H 2.875 2.259 -3.927; H 1.204 2.753 -3.573; H 1.807 3.699 0.166; H -0.897 2.963 1.331; H -0.126 4.548 1.526; H -0.584 3.973 -0.084; H 1.202 2.032 2.643; H 2.808 2.326 1.973; H 1.880 3.668 2.660; C -0.616 -4.007 -0.891; C -1.481 -3.023 -0.112; C -1.284 -3.241 1.380; N -1.217 -1.654 -0.496; C -2.130 -0.896 -1.083; N -3.291 -1.385 -1.674; C -3.257 -2.437 -2.648; C -4.585 -0.864 -1.339; N -1.800 0.385 -1.038; C -2.434 1.375 -1.879; C -1.428 2.100 -2.759; C -3.223 2.392 -1.061; H 0.440 -3.817 -0.696; H -0.837 -5.034 -0.592; H -0.776 -3.925 -1.966; H -2.532 -3.240 -0.338; H -1.929 -2.583 1.961; H -0.249 -3.037 1.656; H -1.513 -4.277 1.642; H -2.226 -2.680 -2.893; H -3.754 -3.352 -2.299; H -3.756 -2.119 -3.573; H -4.496 -0.149 -0.526; H -5.249 -1.672 -1.006; H -5.070 -0.363 -2.188; H -3.135 0.855 -2.543; H -0.706 2.635 -2.142; H -0.884 1.399 -3.391; H -1.940 2.824 -3.398; H -3.701 3.125 -1.715; H -4.000 1.915 -0.463; H -2.559 2.925 -0.381"}}, {"species": "Ru(guan)2", "name": "bis(N,N'-diisopropyl-2-dimethylamidoguanidinato)ruthenium", "formula": "C18H40N6Ru", "spin": "triplet", "⟨S²⟩_in_ωB97M-V": 2.008, "spins_tried": ["singlet", "triplet", "quintet"], "electronic_energies_of_other_low_spins_over_this_one_kJ_per_mol": {"broken-symmetry singlet (a mixture of spins, with ⟨S²⟩ = 0.38 in ωB97M-V)": {"ωB97M-V": 55.7, "PBE0-D3(BJ)": 55.6, "r²SCAN-D4": 49.6, "ωB97M(2)": 48.1}}, "starts_relaxed": {"by the learned potential": 138, "by DFT, until clearly higher": 7}, "in_PBE0-D3(BJ)": {"bonds_to_the_centre": [{"ligand": "guan", "count": 2, "binds": "by 2 of its 2 possible donor atoms", "distances_Å": {"Ru–N": [2.075, 2.075]}, "sum_of_those_bonds'_orders": 0.96, "ligand's_intrinsic_charge_e": -0.34}], "angles_degrees": {"N–Ru–N": [64, 116, 176]}, "centre's_charge_e": {"intrinsic": 0.68, "Bader": 0.96}, "centre's_intrinsic_spin_population": 1.85, "dipole_moment_D": 0.0, "highest_filled_level_eV": -4.46, "orbital_gap_eV": 3.55, "zero_point_energy_kJ_per_mol": 1524.0, "entropy_at_298_K_J_per_mol_K": 820, "strongest_harmonic_infrared_bands_[cm⁻¹,km/mol]": [[1218, 306], [1533, 943], [1586, 856], [3006, 389], [3043, 367]], "atoms_Å": "Ru 0.000 0.000 0.000; C 2.765 1.633 -1.504; C 2.851 0.116 -1.610; C 3.968 -0.435 -0.738; N 1.575 -0.475 -1.265; C 0.765 -1.032 -2.162; N 1.182 -1.596 -3.343; C 0.423 -1.468 -4.557; C 2.403 -2.348 -3.436; N -0.504 -0.971 -1.763; C -1.511 -1.925 -2.178; C -2.740 -1.224 -2.734; C -1.875 -2.835 -1.012; H 3.726 2.099 -1.735; H 2.014 2.022 -2.194; H 2.466 1.924 -0.496; H 3.082 -0.121 -2.654; H 4.928 0.012 -1.004; H 3.772 -0.219 0.312; H 4.052 -1.519 -0.840; H 1.055 -1.047 -5.347; H 0.037 -2.431 -4.912; H -0.414 -0.793 -4.398; H 2.196 -3.343 -3.848; H 3.144 -1.865 -4.084; H 2.834 -2.474 -2.446; H -1.094 -2.562 -2.965; H -3.495 -1.948 -3.048; H -3.183 -0.577 -1.977; H -2.485 -0.598 -3.592; H -2.654 -3.547 -1.296; H -0.999 -3.392 -0.675; H -2.231 -2.242 -0.168; C 2.013 -0.816 2.803; C 1.559 0.638 2.810; C 2.726 1.580 2.559; N 0.509 0.831 1.832; C -0.765 1.032 2.162; N -1.183 1.596 3.343; C -0.469 2.679 3.963; C -2.358 1.136 4.031; N -1.580 0.614 1.197; C -2.899 1.170 0.979; C -3.954 0.077 0.914; C -2.902 2.016 -0.287; H 1.183 -1.475 3.063; H 2.825 -0.978 3.517; H 2.357 -1.099 1.807; H 1.159 0.846 3.807; H 3.514 1.433 3.300; H 3.151 1.403 1.571; H 2.409 2.624 2.597; H -1.149 3.521 4.134; H 0.330 3.015 3.307; H -0.036 2.396 4.930; H -2.103 0.867 5.063; H -2.751 0.251 3.537; H -3.146 1.897 4.068; H -3.146 1.835 1.813; H -3.976 -0.510 1.835; H -4.947 0.501 0.752; H -3.740 -0.609 0.094; H -2.592 1.415 -1.143; H -2.197 2.844 -0.194; H -3.897 2.425 -0.485"}}, {"species": "guan", "name": "the neutral radical of the N,N'-diisopropyl-2-dimethylamidoguanidinato ligand", "formula": "C9H20N3", "smiles": "CC(C)[N]C(=NC(C)C)N(C)C", "spin": "doublet", "⟨S²⟩_in_ωB97M-V": 0.786}], "run_times": ["search over shapes, conformers and spins, with the learned potential OrbMol-v2, 3 runs (32 to 97 atoms): 256 to 6,499 s each on 4 vCPUs (AMD EPYC).", "PBE0-D3(BJ) relaxations and vibrations, in the DFT code (97 atoms): 602 s on one H200.", "single points in four functionals, with PBE0's charges and bond orders, in the DFT code (97 atoms): 186 s on one H200.", "PBE0-D3(BJ) relaxations and vibrations, in the DFT code (65 atoms): 10,767 s on 32 vCPUs (AMD EPYC).", "single points in four functionals, with PBE0's charges and bond orders, in the DFT code, 2 runs (65 atoms): 1,420 to 2,335 s each on 32 vCPUs (AMD EPYC).", "PBE0-D3(BJ) relaxations and vibrations, in the DFT code (32 atoms): 231 s on 16 vCPUs (AMD EPYC).", "single points in four functionals, with PBE0's charges and bond orders, in the DFT code (32 atoms): 90 s on 16 vCPUs (AMD EPYC).", "PBE0 single points without and with spin–orbit coupling, in the DFT code, 2 runs (65 to 97 atoms): 696 to 757 s each on 32 vCPUs (AMD EPYC).", "PBE0 single points without and with spin–orbit coupling, in the DFT code (32 atoms): 229 s on 8 vCPUs (AMD EPYC).", "PBE0-D3(BJ) single points of the two unrelaxed fragments, in the DFT code (65 atoms): 159 s on 32 vCPUs (Intel Xeon)."]}